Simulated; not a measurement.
{"series": "Sb on Zn in InGaZnO₄", "what_changes": "the dopant's concentration, and with it the shape of its ordered array", "about": "These values are gathered from the members' own records, and the series may have further members that aren't given here. A pair of members is compared in the methods that have both. The methods disagree on it if two put it in opposite orders, each by more than any stated margin, and it's otherwise too close to tell if one is within that margin. Signs are counted likewise. A percentage is null where the mean size is within the margin. Agreement between methods doesn't show that they're right.", "quantities": [{"quantity": "free electrons for each dopant, with holes negative", "methods_and_checks": ["Plane-wave PAW calculations in VASP 6.6.1 (our patched build) of ordered supercells with the undoped lattice, on r²SCAN's structures (with rVV10 in a layered host), with no spin–orbit coupling. Our own script unfolds their bands onto the host's."], "members": [{"member": "4% of the Zn sites (4.9×10²⁰ cm⁻³)", "note": "It lowers its site's symmetry to the point group m.", "r²SCAN": 1.0, "TASK": 1.0, "LAK": 1.0}, {"member": "6.25% of the Zn sites (7.7×10²⁰ cm⁻³)", "note": "It lowers its site's symmetry to the point group m. Another site or form lies close, and the other methods might prefer it. In r²SCAN, TASK and LAK its effect on the Fermi level is uncertain.", "r²SCAN": 1.0, "TASK": 1.0, "LAK": 1.0}, {"member": "11.1% of the Zn sites (1.4×10²¹ cm⁻³)", "note": "Another site or form lies close, and the other methods might prefer it.", "HSE06": 1.0, "r²SCAN": 1.0, "TASK": 1.0, "LAK": 1.0}, {"member": "25% of the Zn sites (3.1×10²¹ cm⁻³)", "note": "It lowers its site's symmetry to the point group m. Here the host is distorted throughout the cell, which changes its bands too. Another site or form lies close, and the other methods might prefer it. In TASK its carriers are neither clearly free nor clearly bound. In HSE06, r²SCAN and LAK its effect on the Fermi level is uncertain. In HSE06, r²SCAN, TASK and LAK a band edge isn't well defined.", "HSE06": 1.0, "r²SCAN": 1.0, "LAK": 1.0}], "agreement": {"margin": 0.15, "all methods": {"on_each_member's_sign": {"agree": 4, "disagree": 0}, "on_each_pair's_order": {"agree": 0, "disagree": 0, "too_close_to_tell": 6}}, "LAK against r²SCAN": {"on_each_member's_sign": {"agree": 4, "disagree": 0}, "on_each_pair's_order": {"agree": 0, "disagree": 0, "too_close_to_tell": 6}, "mean_difference": 0.0, "mean_absolute_difference_as_percent_of_the_mean_size": 0.0, "mean_absolute_difference_in_changes_between_members_as_percent_of_their_mean_size": null}, "TASK against r²SCAN": {"on_each_member's_sign": {"agree": 3, "disagree": 0}, "on_each_pair's_order": {"agree": 0, "disagree": 0, "too_close_to_tell": 3}, "mean_difference": 0.0, "mean_absolute_difference_as_percent_of_the_mean_size": 0.0, "mean_absolute_difference_in_changes_between_members_as_percent_of_their_mean_size": null}, "HSE06 against r²SCAN": {"on_each_member's_sign": {"agree": 2, "disagree": 0}, "on_each_pair's_order": {"agree": 0, "disagree": 0, "too_close_to_tell": 1}, "mean_difference": 0.0, "mean_absolute_difference_as_percent_of_the_mean_size": 0.0, "mean_absolute_difference_in_changes_between_members_as_percent_of_their_mean_size": null}}}, {"quantity": "the change in the gap between the host's band edges, at the undoped lattice, in eV", "methods_and_checks": ["Plane-wave PAW calculations in VASP 6.6.1 (our patched build) of ordered supercells with the undoped lattice, on r²SCAN's structures (with rVV10 in a layered host), with no spin–orbit coupling. Our own script unfolds their bands onto the host's. None of these functionals has the carriers' dynamical screening, which narrows a real doped crystal's gap, and only the hybrid has part of their exchange. The gap's narrowing by carriers missed our check: for Si in β-Ga₂O₃ and Zn in GaAs, HSE06 gave only about 12% of that inferred from measurements, and the meta-GGAs about 5%. For 11 isovalent dopants in tetrahedral hosts and In₂O₃, HSE06's change of gap, with the lattice free, always had the measured sign, and a median error of 0.02 eV, or 18% (15 to 34% in the meta-GGAs). It missed our check on the differences between one host's dopants. The array's shape matters. For 147 dopants in two shapes of cell, scaled to one concentration, r²SCAN's change of gap differed by a median of 0.012 eV (28% of it), and for one in ten by over 0.04 eV, or more than its own size. The edges are the host's own, at 0.33 of the way from Γ to Z and at Γ, and each is the mean of any states that the dopant splits, at one k-point of the cell. Its own states, a split-off one or another valley may lie further into the gap."], "members": [{"member": "4% of the Zn sites (4.9×10²⁰ cm⁻³)", "note": "It lowers its site's symmetry to the point group m.", "r²SCAN": 0.298, "TASK": 0.171, "LAK": 0.274}, {"member": "6.25% of the Zn sites (7.7×10²⁰ cm⁻³)", "note": "It lowers its site's symmetry to the point group m. Another site or form lies close, and the other methods might prefer it. In r²SCAN, TASK and LAK its effect on the Fermi level is uncertain.", "r²SCAN": 0.461, "TASK": 0.275, "LAK": 0.428}, {"member": "11.1% of the Zn sites (1.4×10²¹ cm⁻³)", "note": "Another site or form lies close, and the other methods might prefer it.", "HSE06": 0.485, "r²SCAN": 0.737, "TASK": 0.514, "LAK": 0.711}, {"member": "25% of the Zn sites (3.1×10²¹ cm⁻³)", "note": "It lowers its site's symmetry to the point group m. Here the host is distorted throughout the cell, which changes its bands too. Another site or form lies close, and the other methods might prefer it. In TASK its carriers are neither clearly free nor clearly bound. In HSE06, r²SCAN and LAK its effect on the Fermi level is uncertain. In HSE06, r²SCAN, TASK and LAK a band edge isn't well defined."}], "agreement": {"margin": 0.01, "all methods": {"on_each_member's_sign": {"agree": 3, "disagree": 0}, "on_each_pair's_order": {"agree": 3, "disagree": 0}}, "TASK against r²SCAN": {"on_each_member's_sign": {"agree": 3, "disagree": 0}, "on_each_pair's_order": {"agree": 3, "disagree": 0}, "mean_difference": -0.179, "mean_absolute_difference_as_percent_of_the_mean_size": 35.8, "mean_absolute_difference_in_changes_between_members_as_percent_of_their_mean_size": 21.9}, "LAK against r²SCAN": {"on_each_member's_sign": {"agree": 3, "disagree": 0}, "on_each_pair's_order": {"agree": 3, "disagree": 0}, "mean_difference": -0.0277, "mean_absolute_difference_as_percent_of_the_mean_size": 5.5, "mean_absolute_difference_in_changes_between_members_as_percent_of_their_mean_size": 2.1}}}, {"quantity": "the change in the gap once the lattice is free, in eV", "methods_and_checks": ["Plane-wave PAW calculations in VASP 6.6.1 (our patched build) of ordered supercells with the undoped lattice, on r²SCAN's structures (with rVV10 in a layered host), with no spin–orbit coupling. Our own script unfolds their bands onto the host's. None of these functionals has the carriers' dynamical screening, which narrows a real doped crystal's gap, and only the hybrid has part of their exchange. The gap's narrowing by carriers missed our check: for Si in β-Ga₂O₃ and Zn in GaAs, HSE06 gave only about 12% of that inferred from measurements, and the meta-GGAs about 5%. For 11 isovalent dopants in tetrahedral hosts and In₂O₃, HSE06's change of gap, with the lattice free, always had the measured sign, and a median error of 0.02 eV, or 18% (15 to 34% in the meta-GGAs). It missed our check on the differences between one host's dopants. The array's shape matters. For 147 dopants in two shapes of cell, scaled to one concentration, r²SCAN's change of gap differed by a median of 0.012 eV (28% of it), and for one in ten by over 0.04 eV, or more than its own size. The edges are the host's own, at 0.33 of the way from Γ to Z and at Γ, and each is the mean of any states that the dopant splits, at one k-point of the cell. Its own states, a split-off one or another valley may lie further into the gap. To that is added the undoped host's change of gap, in r²SCAN, under the strain that would free the doped cell."], "members": [{"member": "4% of the Zn sites (4.9×10²⁰ cm⁻³)", "note": "It lowers its site's symmetry to the point group m.", "r²SCAN": 0.267, "TASK": 0.14, "LAK": 0.243}, {"member": "6.25% of the Zn sites (7.7×10²⁰ cm⁻³)", "note": "It lowers its site's symmetry to the point group m. Another site or form lies close, and the other methods might prefer it. In r²SCAN, TASK and LAK its effect on the Fermi level is uncertain.", "r²SCAN": 0.414, "TASK": 0.227, "LAK": 0.381}, {"member": "11.1% of the Zn sites (1.4×10²¹ cm⁻³)", "note": "Another site or form lies close, and the other methods might prefer it.", "HSE06": 0.402, "r²SCAN": 0.654, "TASK": 0.431, "LAK": 0.628}, {"member": "25% of the Zn sites (3.1×10²¹ cm⁻³)", "note": "It lowers its site's symmetry to the point group m. Here the host is distorted throughout the cell, which changes its bands too. Another site or form lies close, and the other methods might prefer it. In TASK its carriers are neither clearly free nor clearly bound. In HSE06, r²SCAN and LAK its effect on the Fermi level is uncertain. In HSE06, r²SCAN, TASK and LAK a band edge isn't well defined."}], "agreement": {"margin": 0.01, "all methods": {"on_each_member's_sign": {"agree": 3, "disagree": 0}, "on_each_pair's_order": {"agree": 3, "disagree": 0}}, "TASK against r²SCAN": {"on_each_member's_sign": {"agree": 3, "disagree": 0}, "on_each_pair's_order": {"agree": 3, "disagree": 0}, "mean_difference": -0.179, "mean_absolute_difference_as_percent_of_the_mean_size": 40.2, "mean_absolute_difference_in_changes_between_members_as_percent_of_their_mean_size": 24.8}, "LAK against r²SCAN": {"on_each_member's_sign": {"agree": 3, "disagree": 0}, "on_each_pair's_order": {"agree": 3, "disagree": 0}, "mean_difference": -0.0277, "mean_absolute_difference_as_percent_of_the_mean_size": 6.2, "mean_absolute_difference_in_changes_between_members_as_percent_of_their_mean_size": 2.3}}}, {"quantity": "the Fermi level's depth into the conduction band, in eV", "methods_and_checks": ["Plane-wave PAW calculations in VASP 6.6.1 (our patched build) of ordered supercells with the undoped lattice, on r²SCAN's structures (with rVV10 in a layered host), with no spin–orbit coupling. Our own script unfolds their bands onto the host's. The rise of the absorption edge, or of the Fermi level over the valence edge, missed our check: for 10 donors in oxides and GaN, HSE06's was always above the measured one, by a median of 0.24 eV, or 82%, and the meta-GGAs' by 0.23 to 0.29 eV. It had the right order in 39 of the 41 pairs of one lab's samples that differ by over 0.05 eV. Between two shapes of cell, for 120 donors and acceptors in r²SCAN, the dopant's effect on the Fermi level differed by a median of 0.006 eV (2% of its depth), and for one in ten by over 0.04 eV (9%). Its effect on the mass differed by under 4% of the mass for nine in ten."], "members": [{"member": "4% of the Zn sites (4.9×10²⁰ cm⁻³)", "note": "It lowers its site's symmetry to the point group m.", "TASK": 0.61, "LAK": 0.59}, {"member": "6.25% of the Zn sites (7.7×10²⁰ cm⁻³)", "note": "It lowers its site's symmetry to the point group m. Another site or form lies close, and the other methods might prefer it. In r²SCAN, TASK and LAK its effect on the Fermi level is uncertain.", "TASK": 0.734, "LAK": 0.686}, {"member": "11.1% of the Zn sites (1.4×10²¹ cm⁻³)", "note": "Another site or form lies close, and the other methods might prefer it.", "HSE06": 0.963, "TASK": 0.915, "LAK": 0.849}, {"member": "25% of the Zn sites (3.1×10²¹ cm⁻³)", "note": "It lowers its site's symmetry to the point group m. Here the host is distorted throughout the cell, which changes its bands too. Another site or form lies close, and the other methods might prefer it. In TASK its carriers are neither clearly free nor clearly bound. In HSE06, r²SCAN and LAK its effect on the Fermi level is uncertain. In HSE06, r²SCAN, TASK and LAK a band edge isn't well defined.", "HSE06": 1.395, "LAK": 1.245}]}, {"quantity": "the electrons' optical mass, in free electron masses", "methods_and_checks": ["Plane-wave PAW calculations in VASP 6.6.1 (our patched build) of ordered supercells with the undoped lattice, on r²SCAN's structures (with rVV10 in a layered host), with no spin–orbit coupling. Our own script unfolds their bands onto the host's. The masses missed our check against measured plasma energies: for 10 pairs of host and dopant, HSE06's median error was 32%, and the meta-GGAs' 19 to 34%. In HSE06, Mo in In₂O₃ got no mass, and counts as a miss. P in Ge was within 1%, Sn in In₂O₃ about 10% too light, C in GaAs 45% too heavy, and Nb in SrTiO₃ 65% too light. Two labs' masses for Al in ZnO themselves differ by a factor of 1.8. Between two shapes of cell, for 120 donors and acceptors in r²SCAN, the dopant's effect on the Fermi level differed by a median of 0.006 eV (2% of its depth), and for one in ten by over 0.04 eV (9%). Its effect on the mass differed by under 4% of the mass for nine in ten."], "members": [{"member": "4% of the Zn sites (4.9×10²⁰ cm⁻³)", "note": "It lowers its site's symmetry to the point group m.", "r²SCAN": 0.399, "TASK": 0.401, "LAK": 0.402}, {"member": "6.25% of the Zn sites (7.7×10²⁰ cm⁻³)", "note": "It lowers its site's symmetry to the point group m. Another site or form lies close, and the other methods might prefer it. In r²SCAN, TASK and LAK its effect on the Fermi level is uncertain.", "r²SCAN": 0.45, "TASK": 0.447, "LAK": 0.452}, {"member": "11.1% of the Zn sites (1.4×10²¹ cm⁻³)", "note": "Another site or form lies close, and the other methods might prefer it.", "HSE06": 0.485, "r²SCAN": 0.515, "TASK": 0.518, "LAK": 0.514}, {"member": "25% of the Zn sites (3.1×10²¹ cm⁻³)", "note": "It lowers its site's symmetry to the point group m. Here the host is distorted throughout the cell, which changes its bands too. Another site or form lies close, and the other methods might prefer it. In TASK its carriers are neither clearly free nor clearly bound. In HSE06, r²SCAN and LAK its effect on the Fermi level is uncertain. In HSE06, r²SCAN, TASK and LAK a band edge isn't well defined.", "HSE06": 0.73, "r²SCAN": 0.788, "LAK": 0.776}], "agreement": {"margin": 0.06, "all methods": {"on_each_member's_sign": {"agree": 4, "disagree": 0}, "on_each_pair's_order": {"agree": 5, "disagree": 0, "too_close_to_tell": 1}}, "LAK against r²SCAN": {"on_each_member's_sign": {"agree": 4, "disagree": 0}, "on_each_pair's_order": {"agree": 5, "disagree": 0, "too_close_to_tell": 1}, "mean_difference": -0.002, "mean_absolute_difference_as_percent_of_the_mean_size": 0.8, "mean_absolute_difference_in_changes_between_members_as_percent_of_their_mean_size": 3.9}, "TASK against r²SCAN": {"on_each_member's_sign": {"agree": 3, "disagree": 0}, "on_each_pair's_order": {"agree": 2, "disagree": 0, "too_close_to_tell": 1}, "mean_difference": 0.000667, "mean_absolute_difference_as_percent_of_the_mean_size": 0.6, "mean_absolute_difference_in_changes_between_members_as_percent_of_their_mean_size": 5.2}, "HSE06 against r²SCAN": {"on_each_member's_sign": {"agree": 2, "disagree": 0}, "on_each_pair's_order": {"agree": 1, "disagree": 0}, "mean_difference": -0.044, "mean_absolute_difference_as_percent_of_the_mean_size": 6.8, "mean_absolute_difference_in_changes_between_members_as_percent_of_their_mean_size": 10.3}}}, {"quantity": "the electrons' optical mass over that of the undoped host's rigid bands with as many, less one, in %", "methods_and_checks": ["Plane-wave PAW calculations in VASP 6.6.1 (our patched build) of ordered supercells with the undoped lattice, on r²SCAN's structures (with rVV10 in a layered host), with no spin–orbit coupling. Our own script unfolds their bands onto the host's. Between two shapes of cell, for 120 donors and acceptors in r²SCAN, the dopant's effect on the Fermi level differed by a median of 0.006 eV (2% of its depth), and for one in ten by over 0.04 eV (9%). Its effect on the mass differed by under 4% of the mass for nine in ten."], "members": [{"member": "4% of the Zn sites (4.9×10²⁰ cm⁻³)", "note": "It lowers its site's symmetry to the point group m.", "r²SCAN": 13.0, "TASK": 9.0, "LAK": 12.0}, {"member": "6.25% of the Zn sites (7.7×10²⁰ cm⁻³)", "note": "It lowers its site's symmetry to the point group m. Another site or form lies close, and the other methods might prefer it. In r²SCAN, TASK and LAK its effect on the Fermi level is uncertain.", "r²SCAN": 15.0, "TASK": 11.0, "LAK": 15.0}, {"member": "11.1% of the Zn sites (1.4×10²¹ cm⁻³)", "note": "Another site or form lies close, and the other methods might prefer it.", "HSE06": 7.0, "r²SCAN": 11.0, "TASK": 9.0, "LAK": 11.0}, {"member": "25% of the Zn sites (3.1×10²¹ cm⁻³)", "note": "It lowers its site's symmetry to the point group m. Here the host is distorted throughout the cell, which changes its bands too. Another site or form lies close, and the other methods might prefer it. In TASK its carriers are neither clearly free nor clearly bound. In HSE06, r²SCAN and LAK its effect on the Fermi level is uncertain. In HSE06, r²SCAN, TASK and LAK a band edge isn't well defined.", "HSE06": 15.0, "r²SCAN": 20.0, "LAK": 21.0}], "agreement": {"margin": 8.0, "all methods": {"on_each_member's_sign": {"agree": 3, "disagree": 0, "too_close_to_tell": 1}, "on_each_pair's_order": {"agree": 0, "disagree": 0, "too_close_to_tell": 6}}, "LAK against r²SCAN": {"on_each_member's_sign": {"agree": 4, "disagree": 0}, "on_each_pair's_order": {"agree": 1, "disagree": 0, "too_close_to_tell": 5}, "mean_difference": 0.0, "mean_absolute_difference_as_percent_of_the_mean_size": 3.4, "mean_absolute_difference_in_changes_between_members_as_percent_of_their_mean_size": null}, "TASK against r²SCAN": {"on_each_member's_sign": {"agree": 3, "disagree": 0}, "on_each_pair's_order": {"agree": 0, "disagree": 0, "too_close_to_tell": 3}, "mean_difference": -3.33, "mean_absolute_difference_as_percent_of_the_mean_size": 25.6, "mean_absolute_difference_in_changes_between_members_as_percent_of_their_mean_size": null}, "HSE06 against r²SCAN": {"on_each_member's_sign": {"agree": 1, "disagree": 0, "too_close_to_tell": 1}, "on_each_pair's_order": {"agree": 0, "disagree": 0, "too_close_to_tell": 1}, "mean_difference": -4.5, "mean_absolute_difference_as_percent_of_the_mean_size": 29.0, "mean_absolute_difference_in_changes_between_members_as_percent_of_their_mean_size": 11.1}}}, {"quantity": "the rise of the vertical absorption edge with electrons, at the undoped lattice, in eV", "methods_and_checks": ["Plane-wave PAW calculations in VASP 6.6.1 (our patched build) of ordered supercells with the undoped lattice, on r²SCAN's structures (with rVV10 in a layered host), with no spin–orbit coupling. Our own script unfolds their bands onto the host's. None of these functionals has the carriers' dynamical screening, which narrows a real doped crystal's gap, and only the hybrid has part of their exchange. The rise of the absorption edge, or of the Fermi level over the valence edge, missed our check: for 10 donors in oxides and GaN, HSE06's was always above the measured one, by a median of 0.24 eV, or 82%, and the meta-GGAs' by 0.23 to 0.29 eV. It had the right order in 39 of the 41 pairs of one lab's samples that differ by over 0.05 eV."], "members": [{"member": "4% of the Zn sites (4.9×10²⁰ cm⁻³)", "note": "It lowers its site's symmetry to the point group m.", "r²SCAN": 0.888, "TASK": 0.783, "LAK": 0.866}, {"member": "6.25% of the Zn sites (7.7×10²⁰ cm⁻³)", "note": "It lowers its site's symmetry to the point group m. Another site or form lies close, and the other methods might prefer it. In r²SCAN, TASK and LAK its effect on the Fermi level is uncertain.", "r²SCAN": 1.137, "TASK": 1.011, "LAK": 1.116}, {"member": "11.1% of the Zn sites (1.4×10²¹ cm⁻³)", "note": "Another site or form lies close, and the other methods might prefer it.", "HSE06": 1.457, "r²SCAN": 1.58, "TASK": 1.44, "LAK": 1.568}, {"member": "25% of the Zn sites (3.1×10²¹ cm⁻³)", "note": "It lowers its site's symmetry to the point group m. Here the host is distorted throughout the cell, which changes its bands too. Another site or form lies close, and the other methods might prefer it. In TASK its carriers are neither clearly free nor clearly bound. In HSE06, r²SCAN and LAK its effect on the Fermi level is uncertain. In HSE06, r²SCAN, TASK and LAK a band edge isn't well defined."}], "agreement": {"margin": 0.03, "all methods": {"on_each_member's_sign": {"agree": 3, "disagree": 0}, "on_each_pair's_order": {"agree": 3, "disagree": 0}}, "TASK against r²SCAN": {"on_each_member's_sign": {"agree": 3, "disagree": 0}, "on_each_pair's_order": {"agree": 3, "disagree": 0}, "mean_difference": -0.124, "mean_absolute_difference_as_percent_of_the_mean_size": 10.3, "mean_absolute_difference_in_changes_between_members_as_percent_of_their_mean_size": 5.1}, "LAK against r²SCAN": {"on_each_member's_sign": {"agree": 3, "disagree": 0}, "on_each_pair's_order": {"agree": 3, "disagree": 0}, "mean_difference": -0.0183, "mean_absolute_difference_as_percent_of_the_mean_size": 1.5, "mean_absolute_difference_in_changes_between_members_as_percent_of_their_mean_size": 1.4}}}, {"quantity": "the lattice's mean linear strain over the dopants' density, in Å³", "methods_and_checks": ["r²SCAN in VASP 6.6.1 (our patched build): the stress of an ordered supercell, relaxed at the undoped lattice, over the host's stiffness. Against measured lattices, for 17 dopants in Si, Ge, diamond, GaAs, GaSb and two oxides, the median error in the strain over the dopants' density was 0.25 Å³, or 9%, with every sign right, which passed our check. In those oxides, Nb's in SrTiO₃ was 1% too large, and Sn's in In₂O₃ 37% too small. It has no layered host."], "members": [{"member": "4% of the Zn sites (4.9×10²⁰ cm⁻³)", "note": "It lowers its site's symmetry to the point group m.", "r²SCAN": 4.73}, {"member": "6.25% of the Zn sites (7.7×10²⁰ cm⁻³)", "note": "It lowers its site's symmetry to the point group m. Another site or form lies close, and the other methods might prefer it. In r²SCAN, TASK and LAK its effect on the Fermi level is uncertain.", "r²SCAN": 4.6}, {"member": "11.1% of the Zn sites (1.4×10²¹ cm⁻³)", "note": "Another site or form lies close, and the other methods might prefer it.", "r²SCAN": 4.58}, {"member": "25% of the Zn sites (3.1×10²¹ cm⁻³)", "note": "It lowers its site's symmetry to the point group m. Here the host is distorted throughout the cell, which changes its bands too. Another site or form lies close, and the other methods might prefer it. In TASK its carriers are neither clearly free nor clearly bound. In HSE06, r²SCAN and LAK its effect on the Fermi level is uncertain. In HSE06, r²SCAN, TASK and LAK a band edge isn't well defined.", "r²SCAN": 3.91}]}]}